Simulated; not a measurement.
{"formula": "ZrTa3V8", "space_group": "P3m1", "property": "plasma frequency and Fermi velocity", "method": {"name": "r²SCAN", "program": "The DFT code and BoltzTraP2 26.3.1", "known_error": "In our tests on 28 metals, its plasma frequencies missed the measured ones by 13% in the median and were mostly too high, most of all in the magnets Fe and FeSn, at 1.7 and 2.6 times the measured."}, "notes": ["BoltzTraP2 interpolated the bands from 991 irreducible k-points. The sums over the Fermi surface are at 300 K, without spin–orbit coupling. The plasma frequency is Drude's, unscreened. All electrons are taken to have one mean free path λ, which isn't calculated. Correlations that make electrons heavier are left out."], "structure": {"cell": {"a": 5.092, "c": 8.16}, "sites": [["Zr", "1a", 0, 0, 0], ["Ta", "1a", 0, 0, 0.3805], ["Ta", "1b", "1/3", "2/3", 0.5005], ["Ta", "1b", "1/3", "2/3", 0.8697], ["V", "1c", "2/3", "1/3", 0.4383], ["V", "1c", "2/3", "1/3", 0.9367], ["V", "3d", 0.4965, 0.5035, 0.1926], ["V", "3d", 0.836, 0.164, 0.6825]], "relaxed_in": "r²SCAN", "starting_structure": "a calculated one from the Alexandria database"}, "values": {"plasma_frequency_eV": 2.5, "rms_fermi_velocity_1e5_m_per_s": 1.75, "resistivity_times_mean_free_path_1e-16_ohm_m2": 15.3, "lowest_plasma_frequency_eV": 2.35, "highest_plasma_frequency_eV": 2.56, "resistivity_times_mean_free_path_along_best_axis_1e-16_ohm_m2": 14.3, "resistivity_times_mean_free_path_along_worst_axis_1e-16_ohm_m2": 17.9}, "ground_state": {"method": "r²SCAN", "program": "dft", "energy_above_hull_meV_per_atom": 33, "magnetic_order": "none"}, "notes_on_the_results": {"notes": ["The plasma frequency is 2.56 eV in the ab plane and 2.35 along c, with a root mean square of 2.50. On their own k-mesh, these sums have 1.19 states per eV and atom at the Fermi level.", "The resistivity times λ is 14.3 × 10⁻¹⁶ Ω m² in the ab plane and 17.9 along c, with a harmonic mean of 15.3."]}, "run_times": {"this_property": ["r²SCAN single point with band energies (12 atoms, 288 k-points, bands at 54 k-points): 35 s on 4 vCPUs (AMD EPYC).", "r²SCAN single point with band energies, 6 runs (12 atoms, 288 k-points): from 18 s (bands at 147 k-points) to 68 s (bands at 991 k-points) on 16 vCPUs (AMD EPYC), summing to 3.6 min.", "BoltzTraP2, band interpolation and Boltzmann transport, 4 runs (12 atoms, 10 bands): from 3 s (54 irreducible k-points) to 7 s (991 irreducible k-points) on 4 vCPUs (Intel Xeon), summing to 18 s.", "Together these used 61 vCPU-minutes."]}}